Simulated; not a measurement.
{"formula": "Co2Pt", "space_group": "I4_1/amd", "property": "electric field gradients and quadrupole couplings", "method": {"name": "r²SCAN", "program": "dft", "known_error": "These runs use the DFT code's usual PAW data, as the ground state did."}, "notes": ["The gradients are for atoms at rest. Vzz is the tensor's principal value of largest size. A coupling is the size of eQVzz/h, for the isotope's tabulated quadrupole moment Q (Stone, IAEA, INDC(NDS)-0833, 2021). A site's number counts its element's sites in the structure's order.", "Spin–orbit coupling is left out, which can move the gradients at and beside Pt. In our tests it moved some heavy elements' by next to nothing, and Bi's in Bi₂Se₃ by over half.", "We haven't compared a gradient at Pt with measurement, so the known error doesn't cover it.", "The gradients are those of the magnetic state, whose order, uneven filling of the orbitals or slight distortion can give a site a gradient or an asymmetry that the structure's symmetry forbids. Where it makes a site's atoms differ, the largest is given. An NQR line leaves out the hyperfine field of that order, which would split it.", "The remaining notes are on the crystal's structure and ground state.", "r²SCAN puts the magnetic metals Cr, Fe and Co too low in energy beside many of their compounds, so one that has been made can seem unstable, most of all where that element is among its competing phases.", "r²SCAN can give a metal moments that are too large, or that the real one lacks, and can choose the wrong order."], "caution": "Some of these results are doubtful; see the notes after them.", "values": {"sites": {"Co1": {"Vzz_1e21_V_per_m2": -2.44, "asymmetry": 0.71, "isotope": "59Co", "quadrupole_coupling_size_MHz": 24.8, "highest_NQR_line_MHz": 5.03}, "Co2": {"Vzz_1e21_V_per_m2": 4.48, "asymmetry": 0.15, "isotope": "59Co", "quadrupole_coupling_size_MHz": 45.5, "highest_NQR_line_MHz": 9.73}, "Pt": {"Vzz_1e21_V_per_m2": 4.85, "asymmetry": 0.89, "Vzz_axis": "at right angles to c"}}}, "structure": {"origin_choice": 2, "cell": {"a": 3.725, "c": 21.702}, "sites": [["Co", "8e", 0, 0.25, 0.1252], ["Co", "8e", 0, 0.25, 0.297], ["Pt", "8e", 0, 0.25, 0.7939]], "relaxed_in": "r²SCAN", "starting_structure": "a calculated one from the Alexandria database"}, "ground_state": {"method": "r²SCAN", "program": "dft", "energy_above_hull_meV_per_atom": 29, "magnetic_order": "ferromagnetic"}, "notes_on_the_results": {"notes": ["By Löwdin's projections in the DFT code, Pt's d orbitals hold 9.07 electrons, and dxy + dx²−y² − (dxz + dyz)/2 − dz² is −0.02, with z along the axis of Vzz. These counts move charge from anions to cations, so they compare only between sites with like neighbours, and to about 0.03 electron. A positive imbalance makes Vzz more positive, but uneven p orbitals, which aren't counted, often outweigh it.", "The gradient at Pt is what is left of large parts that cancel.", "At Co1 and Co2, a coarser mesh of k-points may change the gradient by up to a quarter, or by 0.04 × 10²¹ V/m² where it is small.", "Where the asymmetry is near 1, Vzz's sign and axis say little."]}, "run_times": {"this_property": ["r²SCAN single point with electric field gradients (12 atoms, 1,152 k-points, spin-polarised): 7.6 min on 4 vCPUs (Intel Xeon).", "r²SCAN single point with electric field gradients on a coarser k-mesh as a check (12 atoms, 675 k-points, spin-polarised): 2.9 min on 4 vCPUs (Intel Xeon).", "r²SCAN single point (12 atoms, 675 k-points, spin-polarised): 55 s on 16 vCPUs (AMD EPYC).", "Together these used 57 vCPU-minutes."]}}